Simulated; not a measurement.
{"formula": "CdSbSe2Cl", "space_group": "C2/m", "property": "Mössbauer parameters", "of": {"nucleus": "121Sb"}, "method": {"name": "r²SCAN+rVV10", "program": "dft", "known_error": "In our tests its isomer shifts missed 16 measured ones by 0.5 mm/s on average, and its quadrupole couplings missed 83 measured ones of various elements, three of them Sb's, by 10% in the median."}, "notes": ["The parameters are for atoms at rest. Velocities are for the γ ray of 37.13 keV. The coupling is eQVzz, for the ground level's tabulated quadrupole moment Q of −543 mb (Stone, IAEA, INDC(NDS)-0833, 2021).", "The isomer shift is against InSb, from the density at the nucleus by a straight line that is fitted to the measured shifts of 16 sites. In our tests that line put InSb itself at +0.47 mm/s, and not at zero. How well it ranks similar crystals hasn't been tested.", "Spin–orbit coupling is left out, which can move the gradients at and beside Sb. In our tests it moved some heavy elements' by next to nothing, and Bi's in Bi₂Se₃ by over half.", "The remaining notes are on the crystal's structure and ground state.", "The gap in r²SCAN+rVV10 is typically 20 to 30% too narrow, by our tests."], "values": {"sites": {"Sb": {"isomer_shift_mm_per_s": -6.26, "quadrupole_coupling_mm_per_s": 7.9, "Vzz_1e21_V_per_m2": -18.0, "asymmetry": 0.05, "Vzz_axis": "at 26° to its shortest bond (to Se)"}}}, "structure": {"cell": {"a": 13.297, "b": 4.001, "c": 9.854, "beta": 92.56}, "sites": [["Cd", "2a", 0, 0, 0], ["Cd", "2c", 0, 0, 0.5], ["Sb", "4i", 0.2768, 0, 0.3055], ["Se", "4i", 0.0906, 0, 0.7517], ["Se", "4i", 0.3571, 0, 0.5542], ["Cl", "4i", 0.3795, 0, 0.917]], "relaxed_in": "r²SCAN+rVV10", "starting_structure": "a calculated one, made by putting other elements into a structure from the Materials Project or the Crystallography Open Database and relaxing it with the learned potential PET-OMat"}, "ground_state": {"method": "r²SCAN+rVV10", "program": "dft", "energy_above_hull_meV_per_atom": 12, "magnetic_order": "none"}, "notes_on_the_results": {"notes": ["By Löwdin's projections, Sb's valence shell holds 1.90 s and 2.43 p electrons, of which the p orbital along the axis of Vzz holds 0.90 electrons, and the two across it 0.76 each on average. These counts move charge from anions to cations, so they compare only between sites with like neighbours, and to about 0.03 electron. In our tests an imbalance of under 0.2 electron followed the gradient poorly. In a few test crystals an s electron was worth about −19 mm/s of shift, and a p electron +1."]}, "run_times": {"this_property": ["r²SCAN+rVV10 single point with electric field gradients (10 atoms, 162 k-points): 6 s on 16 vCPUs (AMD EPYC).", "r²SCAN+rVV10 single point (10 atoms, 162 k-points): 23 s on 16 vCPUs (Intel Xeon).", "Together these used 7.7 vCPU-minutes."]}}